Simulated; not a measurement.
{"series": "Ions by the loss of Cl from WF₃₋ₙClₙ, in the gas", "what_changes": "the number of F ligands that Cl replaces, n", "about": "These values are gathered from the members' own records, and the series may have further members that aren't given here. A pair of members is compared in the methods that have both. The methods disagree on it if two put it in opposite orders, each by more than any stated margin, and it's otherwise too close to tell if one is within that margin. Signs are counted likewise. A percentage is null where the mean size is within the margin. Agreement between methods doesn't show that they're right.", "quantities": [{"quantity": "the threshold at 0 K of dissociative attachment, with the electron on what is lost, in eV", "methods_and_checks": ["A threshold is the least energy that an electron has to bring for the parts at rest, with no barrier or resonance calculated, and a negative one means that the step gives out energy. Single points in PySCF, in a triple-zeta basis with diffuse functions (quadruple zeta for CCSD(T)), on ωB97X-D3(BJ) structures, with a shared spin–orbit shift and, unless the value is vertical, zero-point energy. A member may never have been made. Each ion has the lowest form that any start reached. Other isomers weren't searched for, and may lie lower. Thresholds of attachment aren't checked against measurements."], "members": [{"member": "e⁻ + WF2Cl → WF2 + Cl⁻", "note": "The methods disagree on the spin of WF2: the singlet is lower in r²SCAN-D4, by up to 0.13 eV. The relaxed WF2 is taken as the triplet in every method. The methods disagree on the spin of WF2: the quintet is lower in r²SCAN-D4, by up to 0.09 eV. The relaxed WF2 is taken as the triplet in every method.", "ωB97M-V": 0.23, "PBE0-D3(BJ)": 0.7, "r²SCAN-D4": 0.88, "B2GP-PLYP-D3(BJ)": 0.42, "CCSD(T)": 0.36}, {"member": "e⁻ + WFCl2 → WFCl + Cl⁻", "note": "The methods disagree on the spin of WFCl: the quintet is lower in PBE0-D3(BJ) and r²SCAN-D4, by up to 0.44 eV. The relaxed WFCl is taken as the triplet in every method. The methods disagree on the spin of WFCl: the singlet is lower in r²SCAN-D4, by up to 0.13 eV. The relaxed WFCl is taken as the triplet in every method. Its own record has more doubts.", "ωB97M-V": 0.48, "PBE0-D3(BJ)": 0.95, "r²SCAN-D4": 1.13, "B2GP-PLYP-D3(BJ)": 0.68, "CCSD(T)": 0.62}, {"member": "e⁻ + WCl3 → WCl2 + Cl⁻", "note": "The triplet of WCl2 lies too close to its quintet to be sure of its spin.", "ωB97M-V": 0.87, "PBE0-D3(BJ)": 0.92, "r²SCAN-D4": 0.95, "B2GP-PLYP-D3(BJ)": 0.99, "CCSD(T)": 0.85}], "agreement": {"margin": 0.05, "all methods": {"on_each_member's_sign": {"agree": 3, "disagree": 0}, "on_each_pair's_order": {"agree": 2, "disagree": 1}}, "PBE0-D3(BJ) against ωB97M-V": {"on_each_member's_sign": {"agree": 3, "disagree": 0}, "on_each_pair's_order": {"agree": 2, "disagree": 0, "too_close_to_tell": 1}, "mean_difference": 0.33, "mean_absolute_difference_as_percent_of_the_mean_size": 62.7, "mean_absolute_difference_in_changes_between_members_as_percent_of_their_mean_size": 65.6}, "r²SCAN-D4 against ωB97M-V": {"on_each_member's_sign": {"agree": 3, "disagree": 0}, "on_each_pair's_order": {"agree": 2, "disagree": 1}, "mean_difference": 0.46, "mean_absolute_difference_as_percent_of_the_mean_size": 87.3, "mean_absolute_difference_in_changes_between_members_as_percent_of_their_mean_size": 89.1}, "B2GP-PLYP-D3(BJ) against ωB97M-V": {"on_each_member's_sign": {"agree": 3, "disagree": 0}, "on_each_pair's_order": {"agree": 3, "disagree": 0}, "mean_difference": 0.17, "mean_absolute_difference_as_percent_of_the_mean_size": 32.3, "mean_absolute_difference_in_changes_between_members_as_percent_of_their_mean_size": 12.5}, "CCSD(T) against ωB97M-V": {"on_each_member's_sign": {"agree": 3, "disagree": 0}, "on_each_pair's_order": {"agree": 3, "disagree": 0}, "mean_difference": 0.0833, "mean_absolute_difference_as_percent_of_the_mean_size": 18.4, "mean_absolute_difference_in_changes_between_members_as_percent_of_their_mean_size": 25.0}}}, {"quantity": "the threshold at 0 K of dissociative ionisation, in eV", "methods_and_checks": ["A threshold is the least energy that an electron has to bring for the parts at rest, with no barrier or resonance calculated, and a negative one means that the step gives out energy. Single points in PySCF, in a triple-zeta basis with diffuse functions (quadruple zeta for CCSD(T)), on ωB97X-D3(BJ) structures, with a shared spin–orbit shift and, unless the value is vertical, zero-point energy. A member may never have been made. Each ion has the lowest form that any start reached. Other isomers weren't searched for, and may lie lower. The check that follows covers only the members that are marked as within it. On 16 measured thresholds of dissociative ionisation (of halomethanes, three hydrides and three carbonyls), ωB97M-V is off by a mean of 0.25 eV (2.1%), which passes the limit of 3% that was set beforehand, as do its trends."], "members": [{"member": "e⁻ + WF2Cl → WF2⁺ + Cl + 2 e⁻", "ωB97M-V": 12.57, "PBE0-D3(BJ)": 12.58, "r²SCAN-D4": 12.57, "B2GP-PLYP-D3(BJ)": 12.5, "CCSD(T)": 12.43}, {"member": "e⁻ + WFCl2 → WFCl⁺ + Cl + 2 e⁻", "ωB97M-V": 12.55, "PBE0-D3(BJ)": 12.53, "r²SCAN-D4": 12.52, "B2GP-PLYP-D3(BJ)": 12.48, "CCSD(T)": 12.42}, {"member": "e⁻ + WCl3 → WCl2⁺ + Cl + 2 e⁻", "ωB97M-V": 12.5, "PBE0-D3(BJ)": 12.45, "r²SCAN-D4": 12.44, "B2GP-PLYP-D3(BJ)": 12.41, "CCSD(T)": 12.35}], "agreement": {"margin": 0.05, "all methods": {"on_each_member's_sign": {"agree": 3, "disagree": 0}, "on_each_pair's_order": {"agree": 1, "disagree": 0, "too_close_to_tell": 2}}, "PBE0-D3(BJ) against ωB97M-V": {"on_each_member's_sign": {"agree": 3, "disagree": 0}, "on_each_pair's_order": {"agree": 1, "disagree": 0, "too_close_to_tell": 2}, "mean_difference": -0.02, "mean_absolute_difference_as_percent_of_the_mean_size": 0.2, "mean_absolute_difference_in_changes_between_members_as_percent_of_their_mean_size": null}, "r²SCAN-D4 against ωB97M-V": {"on_each_member's_sign": {"agree": 3, "disagree": 0}, "on_each_pair's_order": {"agree": 1, "disagree": 0, "too_close_to_tell": 2}, "mean_difference": -0.03, "mean_absolute_difference_as_percent_of_the_mean_size": 0.2, "mean_absolute_difference_in_changes_between_members_as_percent_of_their_mean_size": null}, "B2GP-PLYP-D3(BJ) against ωB97M-V": {"on_each_member's_sign": {"agree": 3, "disagree": 0}, "on_each_pair's_order": {"agree": 1, "disagree": 0, "too_close_to_tell": 2}, "mean_difference": -0.0767, "mean_absolute_difference_as_percent_of_the_mean_size": 0.6, "mean_absolute_difference_in_changes_between_members_as_percent_of_their_mean_size": null}, "CCSD(T) against ωB97M-V": {"on_each_member's_sign": {"agree": 3, "disagree": 0}, "on_each_pair's_order": {"agree": 1, "disagree": 0, "too_close_to_tell": 2}, "mean_difference": -0.14, "mean_absolute_difference_as_percent_of_the_mean_size": 1.1, "mean_absolute_difference_in_changes_between_members_as_percent_of_their_mean_size": null}}}, {"quantity": "the threshold at 0 K of dissociative attachment, with the electron on what remains, in eV", "methods_and_checks": ["A threshold is the least energy that an electron has to bring for the parts at rest, with no barrier or resonance calculated, and a negative one means that the step gives out energy. Single points in PySCF, in a triple-zeta basis with diffuse functions (quadruple zeta for CCSD(T)), on ωB97X-D3(BJ) structures, with a shared spin–orbit shift and, unless the value is vertical, zero-point energy. A member may never have been made. Each ion has the lowest form that any start reached. Other isomers weren't searched for, and may lie lower. Thresholds of attachment aren't checked against measurements."], "members": [{"member": "e⁻ + WF2Cl → WF2⁻ + Cl", "note": "The methods disagree on the spin of WF2⁻: the doublet is lower in r²SCAN-D4, by up to 0.04 eV. The relaxed WF2⁻ is taken as the quartet in every method.", "ωB97M-V": 2.87, "PBE0-D3(BJ)": 3.16, "r²SCAN-D4": 3.38, "B2GP-PLYP-D3(BJ)": 2.97, "CCSD(T)": 2.82}, {"member": "e⁻ + WFCl2 → WFCl⁻ + Cl", "note": "The methods disagree on the spin of WFCl⁻: the sextet is lower in r²SCAN-D4, by up to 0.02 eV. The relaxed WFCl⁻ is taken as the quartet in every method.", "ωB97M-V": 2.53, "PBE0-D3(BJ)": 2.84, "r²SCAN-D4": 3.06, "B2GP-PLYP-D3(BJ)": 2.65, "CCSD(T)": 2.5}, {"member": "e⁻ + WCl3 → WCl2⁻ + Cl", "note": "The methods disagree on the spin of WCl2⁻: the sextet is lower in PBE0-D3(BJ) and r²SCAN-D4, by up to 0.41 eV. The relaxed WCl2⁻ is taken as the quartet in every method.", "ωB97M-V": 2.31, "PBE0-D3(BJ)": 2.66, "r²SCAN-D4": 2.87, "B2GP-PLYP-D3(BJ)": 2.47, "CCSD(T)": 2.31}], "agreement": {"margin": 0.05, "all methods": {"on_each_member's_sign": {"agree": 3, "disagree": 0}, "on_each_pair's_order": {"agree": 3, "disagree": 0}}, "PBE0-D3(BJ) against ωB97M-V": {"on_each_member's_sign": {"agree": 3, "disagree": 0}, "on_each_pair's_order": {"agree": 3, "disagree": 0}, "mean_difference": 0.317, "mean_absolute_difference_as_percent_of_the_mean_size": 12.3, "mean_absolute_difference_in_changes_between_members_as_percent_of_their_mean_size": 10.7}, "r²SCAN-D4 against ωB97M-V": {"on_each_member's_sign": {"agree": 3, "disagree": 0}, "on_each_pair's_order": {"agree": 3, "disagree": 0}, "mean_difference": 0.533, "mean_absolute_difference_as_percent_of_the_mean_size": 20.8, "mean_absolute_difference_in_changes_between_members_as_percent_of_their_mean_size": 8.9}, "B2GP-PLYP-D3(BJ) against ωB97M-V": {"on_each_member's_sign": {"agree": 3, "disagree": 0}, "on_each_pair's_order": {"agree": 3, "disagree": 0}, "mean_difference": 0.127, "mean_absolute_difference_as_percent_of_the_mean_size": 4.9, "mean_absolute_difference_in_changes_between_members_as_percent_of_their_mean_size": 10.7}, "CCSD(T) against ωB97M-V": {"on_each_member's_sign": {"agree": 3, "disagree": 0}, "on_each_pair's_order": {"agree": 3, "disagree": 0}, "mean_difference": -0.0267, "mean_absolute_difference_as_percent_of_the_mean_size": 1.0, "mean_absolute_difference_in_changes_between_members_as_percent_of_their_mean_size": 8.9}}}]}